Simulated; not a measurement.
{"formula": "SrMg2RhZn", "space_group": "P4/mmm", "property": "optical response and colour of a metal", "method": {"name": "r²SCAN", "program": "dft", "known_error": "In our tests on 21 metals, its reflectance near 633 nm missed the measured one by 4 percentage points in the median, but by 19 to 28 in copper, TiN and AuAl₂, and in an earlier test by 38 in VN."}, "notes": ["The spectrum is that of independent particles, without local fields or spin–orbit coupling. The free electrons' damping isn't calculated, but taken as 0.1 eV. The transitions between bands are smeared by 0.1 eV, and their lifetimes, which would smooth peaks and dips, are left out.", "A reflectance is a flat surface's at normal incidence, and the colour is that of its mirror reflection in daylight. They and ε are means over polarisations. The film is free-standing and has that mean ε, and the sunlight is AM1.5G. The sphere is far smaller than the wavelength, and a value for a range is a mean over photon energy. The dip is the lowest clear local minimum from 390 to 750 nm, and its place is only rough.", "The lowest plasmon is taken as the first energy at which ε₁ rises through zero with an ε₂ under 2, or under 5 if that zero is sharp. The strongest peak of energy loss can lie far higher. Over 8 eV ε₁ often grazes zero, so the plasmon can be many eV wide, and another zero could have counted. Its energy hasn't been tested against measurement."], "structure": {"cell": {"a": 4.95, "c": 4.936}, "sites": [["Sr", "1a", 0, 0, 0], ["Mg", "2e", 0, 0.5, 0.5], ["Rh", "1d", 0.5, 0.5, 0.5], ["Zn", "1c", 0.5, 0.5, 0]], "relaxed_in": "r²SCAN", "starting_structure": "a calculated one from the Alexandria database"}, "values": {"unscreened_plasma_energy_of_free_electrons_eV": 4.59, "least_unscreened_plasma_energy_over_polarisations_eV": 4.53, "polarisation_of_plasmon_and_onset": "none, as they are those of the mean ε", "lowest_plasmon_eV": 10.85, "interband_onset_eV": null, "reflectance_percent": {"450 nm": 39, "550 nm": 42, "633 nm": 39, "650 nm": 39}, "permittivity_at_633_nm": {"ε1": 3.6, "ε2": 11}, "dip_in_reflectance": {"wavelength_nm": 420, "reflectance_percent": 38}, "interband_ε2": {"0.5 eV": 7.9, "0.75 eV": 12, "1 eV": 6.2, "1.25 eV": 4.4, "1.5 eV": 7.0, "2 eV": 11, "3 eV": 9.2, "5 eV": 3.8}, "colour_CIELAB": {"L*": 70, "a*": -5, "b*": 2, "C*": 5}, "sunlight_absorbed_by_an_opaque_piece_percent": 52, "daylight_through_a_10_nm_film_percent": 36, "width_of_hyperbolic_range_eV": 0.0, "absorption_of_a_small_sphere_in_water_um2_per_um3": {"400 to 700 nm": 20, "700 to 1350 nm": 14}, "mean_interband_ε2_from_800_to_2500_nm": 7.7}, "ground_state": {"method": "r²SCAN", "program": "dft", "energy_above_hull_meV_per_atom": 74, "magnetic_order": "none"}, "notes_on_the_results": {"notes": ["The free electrons' plasma energy is 4.59 eV (4.6 across c and 4.5 along c). The mean ε₁ first rises through zero at 1.35 eV, but with an ε₂ of 6.3 that is too damped to count as a plasmon. The lowest zero that is sharp, or has little loss, is the plasmon at 10.85 eV.", "Up to 8 eV, the mean ε₂ of the transitions between bands has local peaks of 13 at 0.7 eV, 13 at 2.4 eV and 10 at 3.3 eV. It is already over 1 at 0.3 eV, the lowest energy that is looked at, so no onset is given. A clear window, in which it stays under 1 just above the plasmon, is looked for only where the plasmon lies under 5 eV.", "Between 0.5 and 5 eV, a small sphere of it in water absorbs with its most prominent peak at 1.28 eV, where its cross-section for each volume is 22 μm² per μm³ and ε is −3.8 + 5.1i for the polarisation that absorbs most. By 5 eV that cross-section has risen further, to 109. The sphere's plasmon needs ε₁ near −3.5 and a small ε₂.", "From 2.45 eV to 2.91 eV, ε₁ is negative for one polarisation and positive for another, and that is the widest of several such stretches. But to count as hyperbolic it has to be larger in size than ε₂ in both, and no such range is 0.05 eV wide. Within that stretch it comes nearest at 2.76 eV, where ε is 2.4 + 8.3i across c and −2.8 + 9.5i along c."]}, "run_times": {"this_property": ["r²SCAN single point with independent-particle optics (5 atoms, 490 k-points, 245-point k-mesh for the optics, 75 bands, k·p interpolation between the k-points): 51 s on 4 vCPUs (Intel Xeon)."]}}